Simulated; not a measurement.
{"formula": "PbCl2", "space_group": "Pnma", "property": "relaxed structure and formation energy", "method": {"name": "r²SCAN+rVV10", "program": "dft"}, "notes": ["The values with spin–orbit coupling rest on a further run, with no atom moved. All the others leave it out. In our tests on four compounds of Pb, formation energies lay 0.12 eV per atom below measured enthalpies on average without the coupling, and 0.03 below with it.", "The hull is built from a list of measured and predicted phases of these elements, in the same method. Most of those were relaxed by a learned potential and then loosely by DFT, which in a few left the potential's cell as it was.", "Without spin–orbit coupling, which lowers free atoms of Tl, Pb, Bi and Po, the cohesive energy is too high.", "A label such as Cl1 counts that element's sites, in the structure's order.", "The formation energy is relative to fcc Pb and Cl₂ molecules.", "Without spin–orbit coupling, the gap in r²SCAN+rVV10 of a halide of Tl or Pb is typically about 10% too narrow.", "With spin–orbit coupling a gap in r²SCAN+rVV10 is usually too narrow, so it needn't be nearer the real one than the gap without."], "structure": {"cell": {"a": 7.715, "b": 4.138, "c": 9.826}, "sites": [["Pb", "4c", 0.1866, 0.25, 0.1578], ["Cl", "4c", 0.001, 0.25, 0.6883], ["Cl", "4c", 0.3331, 0.25, 0.4469]], "relaxed_in": "r²SCAN+rVV10", "before_relaxation": {"source": "a calculated one from the Materials Project", "space_group": "P2_1/c", "cell": {"a": 10.069, "b": 4.244, "c": 15.626, "beta": 90.18}, "sites": [["Pb", "4e", 0.1539, 0.2463, 0.4053], ["Pb", "4e", 0.3452, 0.2183, 0.6556], ["Cl", "4e", 0.0527, 0.2498, 0.0832], ["Cl", "4e", 0.1922, 0.7472, 0.7481], ["Cl", "4e", 0.306, 0.7432, 0.9976], ["Cl", "4e", 0.4476, 0.2362, 0.8335]]}}, "values": {"formation_energy_eV_per_atom": -1.448, "energy_above_hull_meV_per_atom": 16, "cohesive_energy_eV_per_atom": 3.36, "band_gap_eV": 3.41, "gap_is_direct": false, "least_direct_gap_eV": 3.61, "density_g_per_cm3": 5.89, "volume_Å3_per_atom": 26.15, "magnetic_order": "none", "formation_energy_with_spin_orbit_eV_per_atom": -1.34, "band_gap_with_spin_orbit_eV": 2.8, "least_direct_gap_with_spin_orbit_eV": 2.99, "dimensions_of_bonding": 3, "is_polar": false, "nearest_neighbours_Å": {"Pb–Cl": 2.92}, "neighbours": {"Pb": "8 Cl at 2.92 to 3.19 Å", "Cl1": "4 Pb (2 at 2.94 and 2 at 3.19 Å)", "Cl2": "4 Pb (1 at 2.92, 2 at 2.93 and 1 at 3.06 Å)"}, "lowest_mixture_of_other_formulas": [{"formula": "PbCl4", "space_group": "C2/c", "share_of_atoms": 0.833, "formation_energy_eV_per_atom": -0.852, "structure_is_from": "the Materials Project"}, {"formula": "Pb", "share_of_atoms": 0.167}], "energy_above_that_mixture_meV_per_atom": -737}, "measured": ["Measured: band gap 4.88 eV (orthorhombic, 298 K).", "Measured: band gap 4.86 eV (probably a direct gap, at an unstated temperature, from optical spectra, on microcrystals embedded in NaCl).", "Measured: band gap 4.86 eV (orthorhombic, 5 K, from n=1 and n=2 excitons, assumed hydrogenic, exciton series).", "Measured: cohesive energy 797.8 kJ/mol (298.15 K, atomisation enthalpy at 298 K).", "Measured: cohesive energy 2.7 eV per atom.", "Measured: cohesive energy 191 kcal/mol (298 K).", "Measured: density 5.85 g/cm³ (specific gravity).", "Measured: density 5.8 g/cm³ (cotunnite, 298 K).", "Measured: density 5.85 g/cm³ (cotunnite).", "Measured: formation enthalpy -85.68 kcal/mol (298 K).", "Measured: formation enthalpy -359.1 kJ/mol (C23, 298 K).", "Measured: volume 25.91 Å³/atom (diffraction)."], "notes_on_the_results": {"notes": ["DFT reaches this structure both by itself and after a learned potential has taken the relaxation's first steps. No distortion of lower symmetry was looked for, except any that an order of spins or orbitals brings, so the crystal may be unstable against one.", "The crystal's relaxation began in space group P2_1/c with 24 atoms in the primitive cell, and ended within 0.03 Å of the higher symmetry of space group Pnma.", "Through its 8 Cl, Pb shares faces with 4 Pb, edges with 2 Pb, and corners with 8 Pb.", "The crystal lies 16 meV per atom above another structure of this formula, a measured one (COD 9009195) in space group Pnma too but with its atoms arranged differently. That structure has a formation energy of −1.464 eV per atom and 25.8 Å³ per atom, and is listed with 12 atoms in its primitive cell. On its own mesh of k-points, that structure's gap is 4.3 eV in r²SCAN+rVV10.", "No moments survive from a start with parallel spins.", "The band gap is indirect, from the zone-boundary point k = (0, 0.5, 0.5) to Γ. The least direct gap lies at Γ. Here k is in the reciprocal axes of the conventional cell."], "on_the_method": {"known_error": "On compounds with a large volume per atom in our tests, it missed measured formation enthalpies by 0.06 eV per atom and volumes by 1.7% on average. Its competing phases and elements may have used any of our builds. Put on one zero, their energies agreed within 0.13 meV per atom in nine of ten, but about one magnetic run in fifty ended in another state."}}, "run_times": {"relaxation_and_ground_state": ["r²SCAN+rVV10 single point, 2 runs (24 atoms, 16 k-points, spin-polarised): 9 to 13 s each on 16 vCPUs (AMD EPYC).", "r²SCAN+rVV10 single point, 2 runs (12 atoms): 9 s (24 k-points) and 14 s (36 k-points, spin-polarised) on 4 vCPUs (AMD EPYC).", "r²SCAN+rVV10 relaxation, 5 runs: from 8 s (12 atoms, 120 k-points, 2 steps) to 15 s (24 atoms, 16 k-points, 8 steps) on 16 vCPUs (AMD EPYC), summing to 55 s.", "r²SCAN+rVV10 relaxation (12 atoms, 36 k-points, 3 steps): 11 s on 4 vCPUs (AMD EPYC).", "r²SCAN+rVV10 single point with band energies (12 atoms, 36 k-points, bands at 67 k-points): 9 s on 16 vCPUs (AMD EPYC).", "r²SCAN+rVV10 single point with band energies (12 atoms, 36 k-points, bands at 19 k-points): 10 s on 4 vCPUs (AMD EPYC).", "r²SCAN+rVV10+SOC single point with band energies, 2 runs (12 atoms, 24 k-points): 10 s (bands at 13 k-points) and 12 s (with a search for the band edges over many further k-points) on 16 vCPUs (AMD EPYC).", "Together these used 32 vCPU-minutes."]}}